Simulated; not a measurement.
{"material": "β-Al₁.₂₅In₀.₂₅Ga₀.₅O₃/β-Al₁.₅Ga₀.₅O₃ on β-Al₁.₅Ga₀.₅O₃(001)", "family": "junctions of β-Ga₂O₃'s alloys", "design": {"substrate": "beta-Al1.5Ga0.5O3", "face": "001", "first": "beta-Al1.25In0.25Ga0.5O3", "second": "beta-Al1.5Ga0.5O3"}, "junction": "β-Al₁.₂₅In₀.₂₅Ga₀.₅O₃/β-Al₁.₅Ga₀.₅O₃ on β-Al₁.₅Ga₀.₅O₃(001)", "structure": "β-gallia", "substrate": "β-Al₁.₅Ga₀.₅O₃", "face": "(001)", "method": {"program": "dft", "version": "0.2.0 for most permittivities and relaxations of superlattices", "settings": "PAW at 520 eV. Each layer is relaxed in r²SCAN as a strained bulk crystal. Its band edges are those of a dielectric-dependent hybrid, which is PBE0 with its share of exact exchange set once to the inverse of the layer's electronic permittivity in r²SCAN. r²SCAN adds the shifts from a finer k-mesh and from spin–orbit coupling. The potentials at the atoms of an r²SCAN superlattice line up the two layers, whose middles are held while the interfaces relax, and the barriers are the mean of its two interfaces'."}, "check_against_measurements": {"summary": "The barrier for electrons was compared with 10 measured junctions of β-(Al,Ga)₂O₃ on β-Ga₂O₃ (Bhuiyan et al., 2020, 2021 and 2023; Wakabayashi et al., 2018), each a valence offset from photoemission plus measured gaps, with up to 52% Al, which was rounded to eighths. Its mean error was 0.07 eV in a value and 0.12 eV in a change between two junctions, but nine of the ten come from one laboratory and are uncertain by 0.15 to 0.2 eV, and four are on (100), which isn't offered here since its calculated value depends by up to 0.2 eV on where the alloy's cell is cut. The barrier for holes, on which the type of alignment rests, failed its check, and the face's effect, alloys with In or more Al, other substrates and the gaps are unchecked.", "properties": {"barrier for electrons": {"bar": "met", "least_change_taken_as_resolved": "0.2 eV"}}, "failed": {"barrier for holes": "an error in a change of 0.133 eV, against a bar of 0.06 and 0.125 for predicting no change"}}, "warnings": "An alloy is one small ordered cell, the interfaces are undoped, and the atoms don't vibrate. Whether a layer could be grown, or would relax its strain, separate or take another structure, is untested.", "definitions": "The barrier for electrons is the second layer's conduction edge less the first's, and that for holes is the first's valence edge less the second's. Of the four methods, the last is the result, and the only one that the check against measurements speaks of. The substrate only sets the lattice in the plane. Strain is positive under tension, against a lattice that in an alloy is interpolated linearly between calculated ones.", "barriers_from_the_first_layer_into_the_second_eV": {"r²SCAN": {"electrons": 0.678, "holes": 0.058}, "HSE06": {"electrons": 0.69, "holes": 0.08}, "dielectric-dependent hybrid": {"electrons": 0.761, "holes": 0.195}, "that hybrid with spin–orbit coupling": {"electrons": 0.761, "holes": 0.195}}, "calculated_alignment": "straddling (type I)", "layers": [{"material": "β-Al₁.₂₅In₀.₂₅Ga₀.₅O₃", "is_an_ordered_model_of_an_alloy": true, "strains_along_the_cell_vectors_in_the_plane_percent": [-1.96, -2.1], "principal_strains_in_the_plane_percent": [-2.1, -1.96], "strain_along_the_growth_percent": 1.53, "mean_bonds_A": {"In–O": 2.115, "Al–O": 1.93, "Al–O in tetrahedra": 1.775, "Ga–O in tetrahedra": 1.827}, "electronic_permittivity_r2scan": 3.31, "share_of_exact_exchange": 0.302, "orbitals_of_the_edges_r2scan": {"valence": {"O 2p": 0.975, "Al 3p": 0.012}, "conduction": {"O 2s": 0.277, "O 2p": 0.123, "In 5s": 0.189, "In 5p": 0.009, "Al 3s": 0.141, "Al 3p": 0.015, "Ga 4s": 0.242}}, "gap_eV": {"r²SCAN": 3.714, "HSE06": 4.813, "dielectric-dependent hybrid": 6.085, "that hybrid with spin–orbit coupling": 6.086}, "structure_before_relaxing_A": {"symbols": ["O", "O", "O", "O", "O", "O", "O", "O", "O", "O", "O", "O", "In", "Al", "Al", "Al", "Al", "Ga", "Al", "Ga"], "cell": [[11.919, 0.0, 0.0], [0.0, 2.942, 0.0], [-1.354588, 0.0, 5.654002]], "positions": [[1.81763, 0.0, 0.62194], [7.77713, 1.471, 0.62194], [5.563695, 0.0, 1.453078], [11.523195, 1.471, 1.453078], [9.265058, 0.0, 2.470799], [3.305558, 1.471, 2.470799], [1.299354, 0.0, 3.183203], [7.258854, 1.471, 3.183203], [5.000717, 0.0, 4.200923], [-0.958783, 1.471, 4.200923], [8.746782, 0.0, 5.032062], [2.787282, 1.471, 5.032062], [7.441199, 0.0, 1.775357], [1.481699, 1.471, 1.775357], [3.123213, 0.0, 3.878645], [9.082713, 1.471, 3.878645], [10.568599, 0.0, 1.15907], [4.609099, 1.471, 1.15907], [-0.004188, 0.0, 4.494931], [5.955312, 1.471, 4.494931]]}, "structure_after_relaxing_A": {"symbols": ["O", "O", "O", "O", "O", "O", "O", "O", "O", "O", "O", "O", "In", "Al", "Al", "Al", "Al", "Ga", "Al", "Ga"], "cell": [[11.919, 0.0, 0.0], [0.0, 2.942, 0.0], [-1.334558, 0.0, 5.670447]], "positions": [[1.808381, 0.0, 0.647866], [7.928525, 1.471, 0.47826], [5.394477, -0.0, 1.328567], [11.542672, 1.471, 1.464358], [9.478199, 0.0, 2.600452], [3.200347, 1.471, 2.467673], [1.247924, -0.0, 3.166471], [7.38008, 1.471, 3.38962], [4.881906, -0.0, 4.127378], [-0.817704, 1.471, 4.304569], [8.973742, 0.0, 5.126774], [2.682904, 1.471, 4.900816], [7.431432, 0.0, 1.839861], [1.409617, 1.471, 1.806593], [3.052494, -0.0, 3.77483], [9.268334, 1.471, 3.999977], [10.62391, 0.0, 1.200635], [4.363504, 1.471, 1.020232], [0.09175, 0.0, 4.569374], [5.901925, 1.471, 4.490164]]}}, {"material": "β-Al₁.₅Ga₀.₅O₃", "is_an_ordered_model_of_an_alloy": true, "strains_along_the_cell_vectors_in_the_plane_percent": [0.0, 0.0], "principal_strains_in_the_plane_percent": [0.0, 0.0], "strain_along_the_growth_percent": -0.12, "mean_bonds_A": {"Al–O": 1.928, "Al–O in tetrahedra": 1.771, "Ga–O in tetrahedra": 1.837}, "electronic_permittivity_r2scan": 3.16, "share_of_exact_exchange": 0.317, "orbitals_of_the_edges_r2scan": {"valence": {"O 2p": 0.98, "Al 3p": 0.01}, "conduction": {"O 2s": 0.3, "O 2p": 0.085, "Al 3s": 0.257, "Al 3p": 0.016, "Ga 4s": 0.339}}, "gap_eV": {"r²SCAN": 4.451, "HSE06": 5.584, "dielectric-dependent hybrid": 7.041, "that hybrid with spin–orbit coupling": 7.041}, "structure_before_relaxing_A": {"symbols": ["O", "O", "O", "O", "O", "O", "O", "O", "O", "O", "O", "O", "Al", "Al", "Al", "Al", "Al", "Ga", "Al", "Ga"], "cell": [[11.919, 0.0, 0.0], [0.0, 2.942, 0.0], [-1.369916, 0.0, 5.498929]], "positions": [[1.815944, 0.0, 0.604882], [7.775444, 1.471, 0.604882], [5.559756, 0.0, 1.413225], [11.519256, 1.471, 1.413225], [9.25836, 0.0, 2.403032], [3.29886, 1.471, 2.403032], [1.290724, 0.0, 3.095897], [7.250224, 1.471, 3.095897], [4.989329, 0.0, 4.085704], [-0.970171, 1.471, 4.085704], [8.73314, 0.0, 4.894047], [2.77364, 1.471, 4.894047], [7.436386, 0.0, 1.726664], [1.476886, 1.471, 1.726664], [3.112698, 0.0, 3.772265], [9.072198, 1.471, 3.772265], [10.565457, 0.0, 1.12728], [4.605957, 1.471, 1.12728], [-0.016373, 0.0, 4.371649], [5.943127, 1.471, 4.371649]]}, "structure_after_relaxing_A": {"symbols": ["O", "O", "O", "O", "O", "O", "O", "O", "O", "O", "O", "O", "Al", "Al", "Al", "Al", "Al", "Ga", "Al", "Ga"], "cell": [[11.919, 0.0, 0.0], [0.0, 2.942, 0.0], [-1.387633, 0.0, 5.492395]], "positions": [[1.727608, -0.0, 0.600031], [7.792069, 1.471, 0.639544], [5.633842, 0.0, 1.432929], [11.488919, 1.471, 1.406764], [9.287305, 0.0, 2.391076], [3.22458, 1.471, 2.393696], [1.244062, -0.0, 3.101319], [7.306787, 1.471, 3.098699], [4.897525, -0.0, 4.059466], [-0.957552, 1.471, 4.085631], [8.803759, 0.0, 4.892364], [2.739298, 1.471, 4.852851], [7.465743, 0.0, 1.759684], [1.407232, 1.471, 1.727306], [3.065624, -0.0, 3.732711], [9.124135, 1.471, 3.765089], [10.564383, -0.0, 1.12047], [4.591898, 1.471, 1.123954], [-0.033016, 0.0, 4.371924], [5.939469, 1.471, 4.368441]]}}], "superlattice": {"thicknesses_A": {"β-Al₁.₂₅In₀.₂₅Ga₀.₅O₃": 14.2, "β-Al₁.₅Ga₀.₅O₃": 13.7}, "atoms_held": [1, 4, 7, 10, 13, 16, 19, 21, 23, 25, 26, 28, 31, 34, 37, 39, 41, 44, 46, 48, 51, 53, 54, 56, 58, 60, 63, 66, 69, 72, 75, 78, 80, 82, 85, 88, 91, 93, 95, 98], "structure_before_relaxing_A": {"symbols": ["O", "O", "O", "O", "O", "O", "O", "O", "O", "O", "O", "O", "O", "O", "O", "O", "O", "O", "O", "O", "O", "O", "O", "O", "O", "O", "O", "O", "O", "O", "In", "In", "In", "Al", "Al", "Al", "Al", "Al", "Al", "Al", "Al", "Al", "Al", "Ga", "Ga", "Ga", "Al", "Al", "Ga", "Ga", "O", "O", "O", "O", "O", "O", "O", "O", "O", "O", "O", "O", "O", "O", "O", "O", "O", "O", "O", "O", "O", "O", "O", "O", "O", "O", "O", "O", "O", "O", "Al", "Al", "Al", "Al", "Al", "Al", "Al", "Al", "Al", "Al", "Al", "Al", "Ga", "Ga", "Al", "Al", "Al", "Ga", "Ga", "Ga"], "cell": [[11.919, 0.0, 0.0], [0.0, 2.942, 0.0], [5.113523, 0.0, 27.907105]], "positions": [[1.808381, 0.0, 0.647866], [12.392823, 0.0, 6.318313], [11.058265, 0.0, 11.98876], [7.928525, 1.471, 0.47826], [6.593967, 1.471, 6.148707], [5.259409, 1.471, 11.819154], [5.394477, 0.0, 1.328567], [4.059919, 0.0, 6.999014], [2.725361, 0.0, 12.669461], [11.542672, 1.471, 1.464358], [10.208114, 1.471, 7.134805], [8.873556, 1.471, 12.805252], [9.478199, 0.0, 2.600452], [8.143641, 0.0, 8.270899], [6.809083, 0.0, 13.941346], [3.200347, 1.471, 2.467673], [1.865789, 1.471, 8.13812], [12.450231, 1.471, 13.808567], [1.247924, 0.0, 3.166471], [11.832366, 0.0, 8.836918], [7.38008, 1.471, 3.38962], [6.045522, 1.471, 9.060067], [4.881906, 0.0, 4.127378], [3.547348, 0.0, 9.797825], [11.101296, 1.471, 4.304569], [9.766738, 1.471, 9.975016], [8.973742, 0.0, 5.126774], [7.639184, 0.0, 10.797221], [2.682904, 1.471, 4.900816], [13.267346, 1.471, 10.571263], [7.431432, 0.0, 1.839861], [6.096874, 0.0, 7.510308], [4.762316, 0.0, 13.180755], [1.409617, 1.471, 1.806593], [11.994059, 1.471, 7.47704], [10.659501, 1.471, 13.147487], [3.052494, 0.0, 3.77483], [13.636936, 0.0, 9.445277], [9.268334, 1.471, 3.999977], [7.933776, 1.471, 9.670424], [10.62391, 0.0, 1.200635], [9.289352, 0.0, 6.871082], [7.954794, 0.0, 12.541529], [4.363504, 1.471, 1.020232], [3.028946, 1.471, 6.690679], [13.613388, 1.471, 12.361126], [12.01075, 0.0, 4.569374], [10.676192, 0.0, 10.239821], [5.901925, 1.471, 4.490164], [4.567367, 1.471, 10.160611], [9.616397, 0.0, 17.522346], [8.228763, 0.0, 23.014741], [3.761858, 1.471, 17.561859], [14.293224, 1.471, 23.054254], [13.522631, 0.0, 18.355244], [12.134998, 0.0, 23.847639], [7.458707, 1.471, 18.329079], [6.071074, 1.471, 23.821474], [5.257094, 0.0, 19.313391], [15.788461, 0.0, 24.805786], [11.113369, 1.471, 19.316011], [9.725736, 1.471, 24.808406], [10.520484, 0.0, 14.531239], [9.132851, 0.0, 20.023634], [7.745218, 0.0, 25.516029], [4.664209, 1.471, 14.528619], [15.195576, 1.471, 20.021014], [13.807943, 1.471, 25.513409], [14.173947, 0.0, 15.489386], [12.786314, 0.0, 20.981781], [11.398681, 0.0, 26.474176], [8.31887, 1.471, 15.515551], [6.931237, 1.471, 21.007946], [5.543604, 1.471, 26.500341], [6.16118, 0.0, 16.322284], [4.773548, 0.0, 21.814679], [15.304915, 0.0, 27.307074], [12.01572, 1.471, 16.282771], [10.628086, 1.471, 21.775166], [9.240454, 1.471, 27.267561], [3.435532, 0.0, 18.681999], [13.966899, 0.0, 24.174394], [9.29602, 1.471, 18.649621], [7.908388, 1.471, 24.142016], [12.342046, 0.0, 15.162631], [10.954413, 0.0, 20.655026], [9.56678, 0.0, 26.147421], [6.481557, 1.471, 15.195009], [5.093924, 1.471, 20.687404], [15.625291, 1.471, 26.179799], [6.534172, 0.0, 18.042785], [5.146538, 0.0, 23.53518], [12.480686, 1.471, 18.046269], [11.093054, 1.471, 23.538664], [9.243406, 0.0, 15.801844], [7.855773, 0.0, 21.294239], [6.46814, 0.0, 26.786634], [3.296891, 1.471, 15.798361], [13.828258, 1.471, 21.290756], [12.440625, 1.471, 26.783151]]}, "structure_after_relaxing_A": {"symbols": ["O", "O", "O", "O", "O", "O", "O", "O", "O", "O", "O", "O", "O", "O", "O", "O", "O", "O", "O", "O", "O", "O", "O", "O", "O", "O", "O", "O", "O", "O", "In", "In", "In", "Al", "Al", "Al", "Al", "Al", "Al", "Al", "Al", "Al", "Al", "Ga", "Ga", "Ga", "Al", "Al", "Ga", "Ga", "O", "O", "O", "O", "O", "O", "O", "O", "O", "O", "O", "O", "O", "O", "O", "O", "O", "O", "O", "O", "O", "O", "O", "O", "O", "O", "O", "O", "O", "O", "Al", "Al", "Al", "Al", "Al", "Al", "Al", "Al", "Al", "Al", "Al", "Al", "Ga", "Ga", "Al", "Al", "Al", "Ga", "Ga", "Ga"], "cell": [[11.919, 0.0, 0.0], [0.0, 2.942, 0.0], [5.113523, 0.0, 27.907105]], "positions": [[1.77318, 0.0, 0.658076], [12.392823, 0.0, 6.318313], [11.064967, 0.0, 11.984405], [7.988477, 1.471, 0.471303], [6.593967, 1.471, 6.148707], [5.248213, 1.471, 11.800254], [5.415139, 0.0, 1.406212], [4.059919, 0.0, 6.999014], [2.689247, 0.0, 12.639011], [11.524481, 1.471, 1.452008], [10.208114, 1.471, 7.134805], [8.87629, 1.471, 12.790646], [9.484142, 0.0, 2.609728], [8.143641, 0.0, 8.270899], [6.769298, 0.0, 13.867724], [3.188534, 1.471, 2.477282], [1.865789, 1.471, 8.13812], [12.439289, 1.471, 13.814399], [1.240735, 0.0, 3.168556], [11.832366, 0.0, 8.836918], [7.38208, 1.471, 3.387438], [6.045522, 1.471, 9.060067], [4.873622, 0.0, 4.147946], [3.547348, 0.0, 9.797825], [11.101412, 1.471, 4.307931], [9.766738, 1.471, 9.975016], [8.973742, 0.0, 5.126774], [7.635856, 0.0, 10.783835], [2.682904, 1.471, 4.900816], [13.25369, 1.471, 10.561554], [7.4574, 0.0, 1.828324], [6.096874, 0.0, 7.510308], [4.710088, 0.0, 13.13886], [1.393325, 1.471, 1.81245], [11.994059, 1.471, 7.47704], [10.664829, 1.471, 13.139819], [3.048075, 0.0, 3.781494], [13.636936, 0.0, 9.445277], [9.266619, 1.471, 4.00214], [7.933776, 1.471, 9.670424], [10.604127, 0.0, 1.192343], [9.289352, 0.0, 6.871082], [7.95218, 0.0, 12.514888], [4.39892, 1.471, 1.080634], [3.028946, 1.471, 6.690679], [13.578643, 1.471, 12.352346], [12.01075, 0.0, 4.569374], [10.67873, 0.0, 10.232808], [5.901925, 1.471, 4.490164], [4.563764, 1.471, 10.143726], [9.636191, 0.0, 17.532831], [8.228763, 0.0, 23.014741], [3.746879, 1.471, 17.575742], [14.293224, 1.471, 23.054254], [13.522631, 0.0, 18.355244], [12.138581, 0.0, 23.865115], [7.458707, 1.471, 18.329079], [6.066338, 1.471, 23.810784], [5.257094, 0.0, 19.313391], [15.805638, 0.0, 24.823424], [11.113369, 1.471, 19.316011], [9.719493, 1.471, 24.794371], [10.501378, 0.0, 14.507313], [9.132851, 0.0, 20.023634], [7.728313, 0.0, 25.493759], [4.669848, 1.471, 14.6879], [15.195576, 1.471, 20.021014], [13.830841, 1.471, 25.503098], [14.155006, 0.0, 15.433788], [12.786314, 0.0, 20.981781], [11.356937, 0.0, 26.482001], [8.362226, 1.471, 15.54337], [6.931237, 1.471, 21.007946], [5.585492, 1.471, 26.531972], [6.210228, 0.0, 16.342726], [4.773548, 0.0, 21.814679], [15.378635, 0.0, 27.352044], [12.016351, 1.471, 16.271601], [10.628086, 1.471, 21.775166], [9.154544, 1.471, 27.213899], [3.435532, 0.0, 18.681999], [13.991758, 0.0, 24.179416], [9.29602, 1.471, 18.649621], [7.891367, 1.471, 24.136961], [12.317155, 0.0, 15.133067], [10.954413, 0.0, 20.655026], [9.533975, 0.0, 26.113156], [6.541574, 1.471, 15.231211], [5.093924, 1.471, 20.687404], [15.6591, 1.471, 26.22647], [6.543415, 0.0, 18.056723], [5.146538, 0.0, 23.53518], [12.471897, 1.471, 18.0436], [11.093054, 1.471, 23.538664], [9.266469, 0.0, 15.812207], [7.855773, 0.0, 21.294239], [6.501548, 0.0, 26.829723], [3.232934, 1.471, 15.843524], [13.828258, 1.471, 21.290756], [12.422219, 1.471, 26.702863]]}}, "run_times": ["r²SCAN relaxation of a strained layer in the DFT code, 2 runs (20 atoms): 24 to 59 s each on 16 vCPUs (AMD EPYC, Intel Xeon).", "r²SCAN bands and permittivity of a strained layer in the DFT code, 2 runs (20 atoms): 93 to 117 s each on 16 vCPUs (AMD EPYC).", "r²SCAN, HSE06, dielectric-dependent hybrid and spin–orbit levels of a strained layer in the DFT code, 2 runs (20 atoms): 73 s each on 16 vCPUs (AMD EPYC).", "r²SCAN relaxation of the superlattice (100 atoms): 63 s on 16 vCPUs (AMD EPYC)."]}